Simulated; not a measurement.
{"subject": "Zn₂SnO₄ with Ge on 12.5% of the Zn sites (3.1×10²¹ cm⁻³)", "series": ["Dopants on 12.5% of the Zn sites of Zn₂SnO₄ (3.1×10²¹ cm⁻³)", "Ge on Zn in Zn₂SnO₄"], "host": {"name": "Zn₂SnO₄", "space_group": "P4_122", "conventional_vectors_ang": {"a": [6.133, 0.0, 0.0], "b": [0.0, 6.133, 0.0], "c": [0.0, 0.0, 8.615]}, "about": "Its lattice was relaxed beforehand in our DFT code, with r²SCAN. It's an inverse spinel with its octahedral Zn and Sn ordered.", "conduction_edge_at": "Γ", "valence_edge_at": "0.56 of the way from Γ to Z"}, "cell": {"about": "One neutral dopant in a periodic cell with the undoped lattice, so the dopants form an ordered array, all of them substitutional, with no pairs, clusters or compensating defects. It doesn't show whether so much can be dissolved, or how much of it would be active in a real sample. In particular, one neutral dopant can't form a negative DX centre by taking another's electron.", "formula": "Zn7Sn4O16Ge", "nearest_dopants_apart_ang": 6.1, "vectors_ang": [[6.133, 0.0, 0.0], [0.0, 6.133, 0.0], [0.0, 0.0, 8.615]]}, "structure": {"method": "r²SCAN in VASP 6.6.1 (our patched build), on a k-mesh of 4×4×4, shifted off Γ, with our own optimiser. PBEsol first relaxed 12 starts with no symmetry in a cell of 56 atoms: the dopant on each of the 2 distinct sites, and on the best one or two, with its neighbours moved out or in, with a bond broken in either of two ways, and shaken. r²SCAN then relaxed the lowest few there, each with the symmetry that it nearly had, and the best once more with no symmetry and a bond stretched. That search was repeated in a cell of 28 atoms, where free electrons cost more, and its best form, if new, was tried too. The lowest, and up to five others that might be lower at this concentration, were then relaxed in this cell. A form with less symmetry is taken only if it's lower by about 0.03 eV. In r²SCAN, a dopant whose valence differs from the replaced atom's began with a moment, and unless one is given lost it, or was lower without it. A hybrid's own relaxation, which wasn't run, might trap a carrier that this leaves free.", "known_error": "The search can miss a lower form for a dopant with two or more spare electrons. ", "site": "Zn 4c, beside 4 O", "point_group": "2", "keeps_the_site's_symmetry": true, "dopant's_move_ang": 0.03, "bonds_ang": ["O 1.987", "O 1.987", "O 2.196", "O 2.196"], "the_replaced_atom's_bonds_ang": ["O 1.973", "O 1.973", "O 2.016", "O 2.016"], "atoms_near_the_dopant_ang": ["Ge 0.000 0.000 0.000", "O -0.065 -1.634 1.127", "O -1.634 -0.065 -1.127", "O 1.784 -0.102 -1.276", "O -0.102 1.784 1.276"], "other_forms": [{"energy_over_it_eV": 0.26, "site": "Zn 4a, beside 6 O", "point_group": "2", "keeps_the_site's_symmetry": true, "dopant's_move_ang": 0.11, "bonds_ang": ["O 2.031", "O 2.031", "O 2.264", "O 2.264", "O 2.439", "O 2.439"]}, {"energy_over_it_eV": 0.78, "site": "Zn 4a, beside 6 O", "point_group": "2", "keeps_the_site's_symmetry": true, "dopant's_move_ang": 0.04, "bonds_ang": ["O 1.917", "O 1.917", "O 1.943", "O 1.943", "O 2.027", "O 2.027"]}], "notes": ["Another site or form lies close, and the other methods might prefer it."]}, "lattice_strain": {"method": "r²SCAN in VASP 6.6.1 (our patched build): the doped cell's stress, less the undoped cell's and corrected for the plane waves' cutoff and the forces left on its atoms, over the host's stiffness. This is the strain that would free the cell, to first order, averaged over the dopant's orientations. It includes the free carriers' own effect. The bands below are at the undoped lattice, and the gap's further change is the undoped host's under this strain, in r²SCAN.", "known_error": "Against measured lattices, for 17 dopants in Si, Ge, diamond, GaAs, GaSb and two oxides, the median error in the strain over the dopants' density was 0.25 Å³, or 9%, with every sign right, which passed our check. In those oxides, Nb's in SrTiO₃ was 1% too large, and Sn's in In₂O₃ 37% too small. It has no layered host.", "mean_linear_strain_percent": 0.859, "by_axis_percent": {"across c": 0.693, "along c": 1.191}, "linear_strain_over_the_dopants'_density_ang3": 2.78, "gap's_further_change_eV": -0.117}, "bands": {"method": "Each method is a self-consistent run in VASP 6.6.1 (our patched build) on the structure above, with a Gaussian smearing of 0.08 eV and no spin–orbit coupling. Our own script unfolds its orbitals by projecting them on the host's Bloch states. A doped cell's band edge is where most of the weight of the host's edge state has gone, so the dopant's own states may lie in the gap beyond it. Where the dopant splits degenerate states, an edge or valley is the mean of those that fold onto one k-point of the cell. Changes are from the same cell with no dopant, and an edge's own shift is against the mean potential at the cores of the host's atoms beyond the dopant's neighbours. A share on an atom is that of the weight within all the atoms' spheres. Carriers count as free where over half of their orbital (or 35%, if that gives a whole number of them) lies on the host's few states nearest the edge, or nearly all on its nearest dozen, and the edge itself holds some. Two filled orbitals that share one such state evenly count as one. The plane waves reach 430 eV, with the PAW files Ge_d_GW, O_GW, Sn_d and Zn_GW. Levels are from the doped cell's valence edge, and their ranges are over the k-points that were run. The dopant's own are the states with over a quarter of their weight on it, within the energies that were looked at. For these levels, an edge that isn't well defined is taken as the undoped cell's, aligned by the potential at the cores, or, in a cell with no free carriers or partly filled band, as its lowest empty level, if that is higher.", "known_error": "Which of a dopant's carriers are bound, and its own levels, weren't checked against measurements, and one dopant in a cell can't be a mixture of charge states. Mo on 6.25% of In₂O₃'s In sites has no free electrons here in HSE06, though measured Mo-doped films have 2 to 5×10²⁰ cm⁻³. In our tests on F in ZnO and Al in Si, a cutoff of 620 eV with finer grids moved the meta-GGAs' change of gap, Fermi level and mass by at most 1%. For Al in 54 atoms of Si, a finer k-mesh moved HSE06's by 3%, 1% and under 1%. The array's shape matters. For 147 dopants in two shapes of cell, scaled to one concentration, r²SCAN's change of gap differed by a median of 0.012 eV (28% of it), and for one in ten by over 0.04 eV, or more than its own size.", "HSE06, a screened hybrid": {"k_mesh": "3×3×3, through Γ", "spin": "It was run without spin.", "outcome": "It gives no free carriers.", "undoped_gap_eV": 3.228, "conduction_edge": {"note": "It isn't well defined, since the dopant spreads its weight over levels that lie well apart.", "split_between": [{"shift_eV": -1.861, "weight_percent": 51}, {"shift_eV": 0.991, "weight_percent": 46}]}, "valence_edge": {"shift_eV": -0.032, "weight_kept_percent": 91, "on_the_dopant_percent": 0.2, "split_between": [{"shift_eV": -0.064, "weight_percent": 49}, {"shift_eV": 0.017, "weight_percent": 41}]}, "gap_between_the_cell's_filled_and_empty_bands_at_the_k_points_run_eV": 1.481, "impurity_bands_in_the_gap": [{"range_at_its_few_k_points_eV": [1.4, 2.77], "on_the_dopant_percent": 33, "on_its_neighbours_percent": 49, "can_hold_electrons": 2}], "energies_looked_at_eV": [-1.1, 7.8], "notes": ["Its k-mesh is too coarse to give a wide band's mean level or filling, and may part one such band into several entries."]}, "r²SCAN, a meta-GGA": {"k_mesh": "6×6×6, shifted off Γ", "spin": "It was run without spin.", "outcome": "It gives no free carriers.", "undoped_gap_eV": 2.006, "conduction_edge": {"note": "It isn't well defined, since the dopant spreads its weight over levels that lie well apart.", "split_between": [{"shift_eV": -1.226, "weight_percent": 59}, {"shift_eV": 1.072, "weight_percent": 37}]}, "valence_edge": {"shift_eV": -0.029, "weight_kept_percent": 92, "on_the_dopant_percent": 0.2, "split_between": [{"shift_eV": -0.061, "weight_percent": 47}, {"shift_eV": 0.017, "weight_percent": 43}]}, "gap_between_the_cell's_filled_and_empty_bands_at_the_k_points_run_eV": 0.685, "impurity_bands_in_the_gap": [{"mean_eV": 1.9, "range_eV": [0.81, 2.42], "filled_percent": 100, "on_the_dopant_percent": 30, "on_its_neighbours_percent": 49, "can_hold_electrons": 2}], "dopant's_own_levels": [{"shell": "s", "lies": "in the gap", "mean_eV": 1.95, "range_eV": [1.04, 2.42], "filled_percent": 100, "on_the_dopant_percent": 31}], "energies_looked_at_eV": [-1.1, 6.6]}, "TASK, a meta-GGA made for band gaps": {"k_mesh": "6×6×6, shifted off Γ", "spin": "It was run without spin.", "outcome": "It gives no free carriers.", "undoped_gap_eV": 2.893, "conduction_edge": {"note": "It isn't well defined, since the dopant spreads its weight over levels that lie well apart.", "split_between": [{"shift_eV": -1.716, "weight_percent": 48}, {"shift_eV": 0.882, "weight_percent": 48}]}, "valence_edge": {"shift_eV": -0.022, "weight_kept_percent": 92, "on_the_dopant_percent": 0.2, "split_between": [{"shift_eV": -0.042, "weight_percent": 44}, {"shift_eV": 0.009, "weight_percent": 46}]}, "gap_between_the_cell's_filled_and_empty_bands_at_the_k_points_run_eV": 1.155, "conduction_band_at_the_level_that_one_electron_for_each_dopant_would_reach": {"slope_over_the_undoped_band's": 0.81, "with_only_the_seven_nearest_put_down_to_the_array": 0.8, "with_the_array's_own_slowing": 0.68, "weight_kept_percent": 70, "on_the_dopant_percent": 5.3, "mostly_in_its_shell": "s", "on_the_replaced_atom_when_undoped_percent": 3.1}, "impurity_bands_in_the_gap": [{"mean_eV": 2.15, "range_eV": [1.2, 2.64], "filled_percent": 100, "on_the_dopant_percent": 32, "on_its_neighbours_percent": 50, "can_hold_electrons": 2}], "dopant's_own_levels": [{"shell": "s", "lies": "in the gap", "mean_eV": 2.16, "range_eV": [1.39, 2.64], "filled_percent": 100, "on_the_dopant_percent": 32}, {"shell": "p", "lies": "in the conduction band", "mean_eV": 7.19, "range_eV": [6.71, 7.79], "filled_percent": 0, "on_the_dopant_percent": 30}], "energies_looked_at_eV": [-1.1, 7.3]}, "LAK, a meta-GGA made for gaps and bonding": {"k_mesh": "6×6×6, shifted off Γ", "spin": "It was run without spin.", "outcome": "It gives no free carriers.", "undoped_gap_eV": 2.266, "conduction_edge": {"note": "It isn't well defined, since the dopant spreads its weight over levels that lie well apart.", "split_between": [{"shift_eV": -1.298, "weight_percent": 57}, {"shift_eV": 1.061, "weight_percent": 39}]}, "valence_edge": {"shift_eV": -0.028, "weight_kept_percent": 92, "on_the_dopant_percent": 0.2, "split_between": [{"shift_eV": -0.056, "weight_percent": 47}, {"shift_eV": 0.016, "weight_percent": 43}]}, "gap_between_the_cell's_filled_and_empty_bands_at_the_k_points_run_eV": 0.804, "impurity_bands_in_the_gap": [{"mean_eV": 2.04, "range_eV": [0.99, 2.55], "filled_percent": 100, "on_the_dopant_percent": 31, "on_its_neighbours_percent": 49, "can_hold_electrons": 2}], "dopant's_own_levels": [{"shell": "s", "lies": "in the gap", "mean_eV": 2.06, "range_eV": [1.21, 2.55], "filled_percent": 100, "on_the_dopant_percent": 31}], "energies_looked_at_eV": [-1.1, 6.9]}, "agreement": "The methods agree on the number of free carriers."}, "run_times": ["PBEsol relaxation of a doped cell in VASP, 24 runs (28 to 56 atoms): 44 to 663 s each on 8 vCPUs (AMD EPYC, Intel Xeon).", "r²SCAN relaxation of a doped cell in VASP, 6 runs (28 to 56 atoms): 593 to 2,550 s each on 32 vCPUs (AMD EPYC, Intel Xeon).", "r²SCAN relaxation of a doped cell in VASP, 8 runs (28 atoms): 517 to 3,306 s each on 16 vCPUs (AMD EPYC, Intel Xeon).", "r²SCAN bands of the doped cell in VASP (28 atoms): 686 s on 16 vCPUs (Intel Xeon).", "r²SCAN stress of the doped cell in VASP (28 atoms): 685 s on 16 vCPUs (Intel Xeon).", "r²SCAN stress of the undoped cell in VASP (28 atoms): 260 s on 16 vCPUs (Intel Xeon).", "r²SCAN bands of the undoped cell in VASP (28 atoms): 541 s on 16 vCPUs (Intel Xeon).", "TASK bands of the doped cell in VASP (28 atoms): 1,209 s on 16 vCPUs (Intel Xeon).", "TASK bands of the undoped cell in VASP (28 atoms): 573 s on 16 vCPUs (Intel Xeon).", "LAK bands of the doped cell in VASP (28 atoms): 988 s on 16 vCPUs (Intel Xeon).", "LAK bands of the undoped cell in VASP (28 atoms): 437 s on 16 vCPUs (AMD EPYC).", "HSE06 bands of the doped cell in VASP (28 atoms): 3,073 s on 32 vCPUs (Intel Xeon).", "HSE06 bands of the undoped cell in VASP (28 atoms): 2,607 s on 32 vCPUs (AMD EPYC)."]}